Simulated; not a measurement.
{"formula": "La2O2(O2)", "space_group": "C2/m", "property": "surface energy and band edges", "of": {"face": "(1 1 -1)", "termination": "O, with O at 0.47 Å and La at 0.84 Å beneath it as cut"}, "method": {"name": "r²SCAN on a slab, with HSE06 for the band edges that are marked so", "program": "dft", "known_error": "In our tests on ten faces, ionisation energies were on average 0.4 eV off in HSE06 and 0.8 in r²SCAN, and up to 1.1 and 1.7 too low (MgO), and seven faces' affinities 0.3 and 0.4 eV off on average, and up to 0.9 and 1.2; the surface energy is untested."}, "notes": ["The band edges are the crystal's own, and leave out the face's states in the gap.", "The cut breaks 13.8 La–O (2.41 to 2.65 Å) bonds per nm², for the two new faces together.", "The slab is bare and stoichiometric. A learned potential (PET-OMat) chose its cut and starting positions, from which r²SCAN relaxed it, with its middle held. A reconstruction may have been missed.", "The remaining notes are on the crystal's structure and ground state.", "The gap in r²SCAN is typically 20 to 30% too narrow, by our tests."], "structure": {"cell": {"a": 6.811, "b": 4.126, "c": 6.684, "beta": 97.84}, "sites": [["La", "4i", 0.2009, 0, 0.2312], ["O", "4i", 0.1533, 0, 0.8614], ["O", "4i", 0.4271, 0, 0.5728]], "relaxed_in": "r²SCAN", "starting_structure": "a calculated one from the Open Quantum Materials Database", "slab": {"atoms": 42, "thickness_A": 22.4, "surface_cell": {"a": 3.98, "b": 7.37, "gamma": 81.7}}}, "values": {"surface_energy_J_per_m2": 0.72, "ionisation_energy_eV": 5.32, "electron_affinity_eV": 1.36, "ionisation_energy_hse06_eV": 6.13, "electron_affinity_hse06_eV": 0.86, "gap_at_face_eV": 3.62, "filled_surface_states_above_valence_top_eV": 0.34, "tensile_surface_stress_averaged_over_directions_N_per_m": 1.6, "outer_atoms_move_out_from_slab_middle_A": {"O": -0.19}}, "ground_state": {"method": "r²SCAN", "program": "dft", "energy_above_hull_meV_per_atom": 0, "magnetic_order": "none"}, "run_times": {"this_property": ["The learned potential PET-OMat, first guess at the structure, which DFT may not use (6 atoms): 7 s on 4 vCPUs (AMD EPYC).", "The learned potential PET-OMat, screening and relaxations of candidate slabs, 3 runs (at most 128 atoms): from 25 s (1 face) to 2.4 min (12 faces) on 16 vCPUs (Intel Xeon), summing to 3.3 min.", "r²SCAN relaxation in a fixed cell, 5 runs (cell with vacuum): from 11 s (18 atoms, 25 k-points, 5 steps) to 23 s (42 atoms, 15 k-points, 5 steps) on 16 vCPUs (AMD EPYC), summing to 80 s.", "r²SCAN relaxation in a fixed cell (12 atoms, 25 k-points, cell with vacuum, 5 steps): 12 s on 4 vCPUs (AMD EPYC).", "r²SCAN single point, 3 runs (cell with vacuum): from 14 s (30 atoms, 18 k-points) to 20 s (42 atoms, 18 k-points) on 16 vCPUs (AMD EPYC), summing to 51 s.", "r²SCAN single point, 9 runs: from 7 s (6 atoms, 144 k-points) to 35 s (30 atoms, 15 k-points, cell with vacuum) on 4 vCPUs (AMD EPYC), summing to 2.4 min.", "r²SCAN single point with band energies, 3 runs (cell with vacuum): from 20 s (18 atoms, 36 k-points, bands at 34 k-points) to 40 s (42 atoms, 15 k-points, bands at 32 k-points) on 16 vCPUs (AMD EPYC), summing to 1.7 min.", "r²SCAN single point with band energies, 2 runs (6 atoms, bands at 1 k-point): 5 s (64 k-points) and 5 s (75 k-points) on 4 vCPUs (AMD EPYC).", "HSE06 single point with band energies (6 atoms, 64 k-points, bands at 7 k-points): 9 s on 16 vCPUs (AMD EPYC).", "HSE06 single point, 3 runs (cell with vacuum): from 50 s (12 atoms, 16 k-points) to 7.6 min (30 atoms, 8 k-points) on 16 vCPUs (AMD EPYC), summing to 14 min.", "Together these used 5.8 vCPU-hours.", "These runs were for 3 cuts of its faces together."]}}